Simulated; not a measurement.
{"formula": "ZnIn2GeN4", "space_group": "I-42m", "property": "Seebeck coefficient against doping and temperature", "of": {"carriers": "holes"}, "method": {"name": "Boltzmann equation at a constant relaxation time, on r²SCAN's bands with spin–orbit coupling", "program": "The DFT code and BoltzTraP2 26.3.1", "known_error": "In our tests on 18 doped crystals with gaps under 1 eV in r²SCAN, it missed 76 measured coefficients by 24 μV/K in the median, and nine in ten by under 100."}, "notes": ["BoltzTraP2 interpolated the bands from 242 k-points that symmetry leaves distinct, and misses further points near the edges by about 2 meV.", "Each mass is that of one parabolic band with as many holes and the same conductivity or Seebeck coefficient. Those are of the holes alone, and count the undoped crystal's own among them.", "The values without an axis are for grains of all orientations side by side.", "While one sign of carrier conducts, the coefficient depends on how the relaxation time changes with energy, and not on its length. The second set of values has scattering in proportion to the density of states, which in doped crystals missed measurements by more, nearly always falling short, and sometimes had the wrong sign.", "Doping only moves the Fermi level in the static crystal's bands, which is crude at 10²¹ per cm³. Phonon drag and polarons are left out, and whether the crystal can be so doped or so heated isn't calculated."], "caution": "Some of these results are doubtful; see the notes after them.", "structure": {"cell": {"a": 4.774, "c": 9.396}, "sites": [["Zn", "2a", 0, 0, 0], ["In", "4d", 0, 0.5, 0.25], ["Ge", "2b", 0, 0, 0.5], ["N", "8i", 0.2318, 0.2318, 0.3896]], "relaxed_in": "r²SCAN", "starting_structure": "a calculated one from the Alexandria database"}, "values": {"net_doping_per_cm3": [1e+18, 1e+19, 1e+20, 1e+21], "seebeck_coefficient_microvolt_per_K": {"300 K": [613, 417, 238, 110], "600 K": [743, 550, 355, 179], "900 K": [17, 584, 412, 223]}, "seebeck_coefficient_with_scattering_by_density_of_states_microvolt_per_K": {"300 K": [508, 312, 132, 57], "600 K": [183, 435, 251, 103], "900 K": [-438, -375, 284, 150]}, "seebeck_coefficient_by_axis_microvolt_per_K": {"a": {"300 K": [604, 408, 229, 111], "600 K": [740, 547, 353, 180], "900 K": [-25, 581, 413, 224]}, "c": {"300 K": [629, 433, 253, 110], "600 K": [749, 554, 359, 177], "900 K": [97, 590, 412, 221]}}, "conductivity_over_relaxation_time_1e18_per_ohm_m_s": {"300 K": [0.027, 0.27, 2.5, 22], "600 K": [0.022, 0.22, 2.2, 20], "900 K": [0.055, 0.2, 1.9, 18]}, "conductivity_over_relaxation_time_by_axis_1e18_per_ohm_m_s": {"a": {"300 K": [0.026, 0.25, 2.4, 19], "600 K": [0.02, 0.2, 2.0, 18], "900 K": [0.054, 0.18, 1.7, 16]}, "c": {"300 K": [0.029, 0.29, 2.9, 28], "600 K": [0.026, 0.26, 2.6, 25], "900 K": [0.057, 0.23, 2.3, 22]}}, "undoped_seebeck_coefficient_microvolt_per_K": {"600 K": -496, "900 K": -317}, "undoped_seebeck_coefficient_with_scattering_by_density_of_states_microvolt_per_K": {"600 K": -581, "900 K": -356}, "undoped_seebeck_coefficient_by_axis_microvolt_per_K": {"a": {"600 K": -513, "900 K": -329}, "c": {"600 K": -458, "900 K": -290}}, "undoped_conductivity_over_relaxation_time_1e18_per_ohm_m_s": {"600 K": 0.0041, "900 K": 0.096}, "undoped_conductivity_over_relaxation_time_by_axis_1e18_per_ohm_m_s": {"a": {"600 K": 0.0042, "900 K": 0.099}, "c": {"600 K": 0.0039, "900 K": 0.092}}, "undoped_carriers_of_each_sign_per_cm3": {"600 K": 1.6e+16, "900 K": 4.2e+17}, "fermi_level_below_the_valence_band_top_eV": {"300 K": [-0.11, -0.05, 0.02, 0.12], "600 K": [-0.3, -0.18, -0.06, 0.09], "900 K": [-0.51, -0.34, -0.16, 0.04]}, "conductivity_mass_in_electron_masses": {"300 K": [1.1, 1.1, 1.1, 1.3], "600 K": [1.3, 1.3, 1.3, 1.4], "900 K": [1.5, 1.5, 1.5, 1.6]}, "seebeck_mass_in_electron_masses": {"300 K": [2.5, 2.6, 2.9, 4.1], "600 K": [3.6, 3.6, 3.7, 4.0], "900 K": [3.8, 3.8, 3.8, 3.9]}, "highest_power_factor_over_relaxation_time_1e10_W_per_m_K2_s": {"300 K": 27, "600 K": 65, "900 K": 90}, "doping_at_that_power_factor_per_cm3": {"300 K": 1e+21, "600 K": 1e+21, "900 K": 1e+21}, "seebeck_coefficient_at_that_power_factor_microvolt_per_K": {"300 K": 110, "600 K": 179, "900 K": 223}, "gap_of_these_bands_eV": 0.77}, "ground_state": {"method": "r²SCAN", "program": "dft", "energy_above_hull_meV_per_atom": 47, "magnetic_order": "none"}, "notes_on_the_results": {"notes": ["The undoped crystal's own electrons and holes change the coefficient by 10 μV/K or more up to 10¹⁹ per cm³ at 900 K, and the second set's often at heavier doping and lower temperature too. Those values hang on the gap, and on giving electrons and holes the same relaxation time. r²SCAN usually makes a gap too narrow. HSE06 gives these bands a gap of 1.54 eV.", "The bands have a gap of 0.77 eV, against a gap of 0.77 eV without spin–orbit coupling.", "Within 0.3 eV of their top, the valence bands have maxima at Γ (one valley, shared by 2 bands).", "The undoped values hang on the gap, and the coefficient above all on the assumption that electrons and holes have the same relaxation time. At 600 K they hold only for a perfect crystal, since a real one's defects can outnumber so few carriers. At 300 K the gap is too wide for the sums to give them.", "The highest power factor is sought among the dopings of 10¹⁷ to 10²¹ per cm³ that give the coefficient the carriers' own sign, and leave the Fermi level within 0.5 eV of the gap. At 300, 600 and 900 K it is still rising at one of those limits.", "The remaining notes are on the crystal's structure and ground state.", "At its size, the gap in r²SCAN is typically 20 to 40% too narrow, by our tests, and can be under half the real one."]}, "run_times": {"this_property": ["r²SCAN+SOC single point with band energies, 4 runs (8 atoms, 200 k-points): from 15 s (bands at 48 k-points) to 56 s (bands at 121 k-points) on 4 vCPUs, summing to 2.2 min.", "BoltzTraP2, band interpolation and Boltzmann transport (8 atoms, 12 bands, 242 irreducible k-points): 25 s on 4 vCPUs (AMD EPYC).", "BoltzTraP2, band interpolation and search for valleys (8 atoms, 12 bands, 242 irreducible k-points): 21 s on 4 vCPUs (AMD EPYC).", "Together these used 12 vCPU-minutes."]}}